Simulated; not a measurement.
{"formula": "NpFeCoP2", "space_group": "I-4m2", "property": "plasma frequency and Fermi velocity", "method": {"name": "r²SCAN", "program": "The DFT code and BoltzTraP2 26.3.1", "known_error": "In our tests on 28 metals, its plasma frequencies missed the measured ones by 13% in the median and were mostly too high, most of all in the magnets Fe and FeSn, at 1.7 and 2.6 times the measured."}, "notes": ["BoltzTraP2 interpolated the bands from 245 irreducible k-points. The sums over the Fermi surface are at 300 K, without spin–orbit coupling, averaged over magnetic domains. The plasma frequency is Drude's, unscreened. All electrons are taken to have one mean free path λ, which isn't calculated. Correlations that make electrons heavier are left out.", "In reality an actinide's 5f bands are much changed by spin–orbit coupling and by correlation, which are left out, so these figures are only a rough guide wherever those bands reach the Fermi level.", "These are the figures of the magnetic order that is given, and can change much with that order.", "The remaining notes are on the crystal's structure and ground state.", "A partly filled 5f shell has several states in r²SCAN, and a calculation can end in one that is up to 0.1 eV per atom above the lowest, with another gap and another ranking of the magnetic orders. In our tests, r²SCAN's volumes for metals with moments on uranium, plutonium or americium ran from 6% too small to 15% too large.", "The ground state's moments on neptunium are the spins alone, without the orbital moments that spin–orbit coupling brings. The real moments on neptunium, and their order, may be quite different, and in many such metals they vanish.", "DFT can miss strong correlation in the 5f bands of neptunium, so the real states at the Fermi level may be quite different.", "r²SCAN can give a metal moments that are too large, or that the real one lacks, and can choose the wrong order."], "caution": "The crystal's structure or ground state is in some doubt; see the notes after the results.", "structure": {"cell": {"a": 3.676, "c": 10.867}, "sites": [["Np", "2a", 0, 0, 0], ["Fe", "2c", 0, 0.5, 0.25], ["Co", "2d", 0, 0.5, 0.75], ["P", "4e", 0, 0, 0.3572]], "relaxed_in": "r²SCAN", "starting_structure": "a calculated one from the Alexandria database"}, "values": {"plasma_frequency_eV": 2.34, "rms_fermi_velocity_1e5_m_per_s": 3.1, "resistivity_times_mean_free_path_1e-16_ohm_m2": 30.3, "lowest_plasma_frequency_eV": 2.05, "highest_plasma_frequency_eV": 2.47, "resistivity_times_mean_free_path_along_best_axis_1e-16_ohm_m2": 27.7, "resistivity_times_mean_free_path_along_worst_axis_1e-16_ohm_m2": 37.1}, "ground_state": {"method": "r²SCAN", "program": "dft", "energy_above_hull_meV_per_atom": 0, "magnetic_order": "antiferromagnetic"}, "notes_on_the_results": {"notes": ["The plasma frequency is 2.47 eV in the ab plane and 2.05 along c, with a root mean square of 2.34. On their own k-mesh, these sums have 0.32 states per eV and atom at the Fermi level.", "The resistivity times λ is 27.7 × 10⁻¹⁶ Ω m² in the ab plane and 37.1 along c, with a harmonic mean of 30.3.", "The remaining notes are on the crystal's structure and ground state.", "In its magnetic order, a distortion strains the crystal by up to 0.2%, which is averaged out in the structure that is given."]}, "run_times": {"this_property": ["r²SCAN single point with band energies, 3 runs (10 atoms, 600 k-points, spin-polarised): from 5.3 min (bands at 100 k-points) to 6.6 min (bands at 245 k-points) on 16 vCPUs (Intel Xeon), summing to 17 min.", "BoltzTraP2, band interpolation and Boltzmann transport, 2 runs (10 atoms, 12 bands): 4 s (100 irreducible k-points) and 6 s (245 irreducible k-points) on 4 vCPUs (AMD EPYC).", "Together these used 4.7 vCPU-hours."]}}